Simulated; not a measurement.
{"formula": "C5H5N5O", "space_group": "P2_1/c", "property": "Bader charges", "method": {"name": "r²SCAN+rVV10, with Bader's analysis of the density", "program": "our DFT code", "known_error": "In our tests on over 100 crystals, our DFT code's and VASP's mean charges of an element differed by 0.01 e in the median, and by about 0.3 e at most, in perchlorates, where our DFT code's match a calculation with all the electrons."}, "notes": ["Sites are numbered by element in the order of the structure's list, and are given only where an element's atoms differ by 0.05 e or more.", "A Bader charge is not an oxidation state: in a salt it's usually smaller, and in an alloy it also counts how the atoms share the space.", "Our own script averages the atoms' charges, and gives any maximum of the density on a bond between two like atoms of a non-metal or metalloid to those atoms.", "The remaining notes are on the crystal's structure and ground state.", "In a crystal of molecules, the gap in r²SCAN+rVV10 was typically 35 to 45% narrower than by G₀W₀ in our tests."], "structure": {"cell": {"a": 4.979, "b": 8.899, "c": 14.065, "beta": 110.48}, "sites": [["C", "4e", 0.0257, 0.2408, 0.4368], ["C", "4e", 0.0773, 0.7219, 0.4098], ["C", "4e", 0.1233, 0.1681, 0.635], ["C", "4e", 0.2615, 0.6039, 0.6572], ["C", "4e", 0.2783, 0.0938, 0.5817], ["H", "4e", 0.1574, 0.1372, 0.7126], ["H", "4e", 0.1985, 0.6718, 0.2917], ["H", "4e", 0.3404, 0.0855, 0.4412], ["H", "4e", 0.3766, 0.5674, 0.4039], ["H", "4e", 0.3739, 0.5376, 0.7239], ["O", "4e", 0.4573, -0.009, 0.6183], ["N", "4e", 0.0622, 0.7082, 0.6575], ["N", "4e", 0.1187, 0.6893, 0.5096], ["N", "4e", 0.2247, 0.1371, 0.4818], ["N", "4e", 0.2318, 0.6466, 0.3655], ["N", "4e", 0.3064, 0.5872, 0.5707]], "relaxed_in": "r²SCAN+rVV10", "starting_structure": "a measured one from the Crystallography Open Database"}, "values": {"mean_charges_e": {"C": 1.02, "H": 0.37, "O": -1.26, "N": -1.14}, "charges_of_unlike_sites_e": {"C1": 1.66, "C2": 1.03, "C3": 0.03, "C4": 1.05, "C5": 1.35, "H1": 0.11, "H2": 0.5, "H3": 0.56, "H4": 0.5, "H5": 0.17, "N1": -1.25, "N2": -0.97, "N3": -1.38, "N4": -1.33, "N5": -0.78}, "mean_basin_volumes_Å3": {"C": 7.5, "H": 3.8, "O": 17.3, "N": 14.1}}, "ground_state": {"method": "r²SCAN+rVV10", "program": "our DFT code", "energy_above_hull_meV_per_atom": 152, "magnetic_order": "none"}, "run_times": {"this_property": ["Our DFT code, r²SCAN+rVV10 single point with Bader charges (64 atoms, 60 k-points): 72 s on 16 vCPUs (Intel Xeon)."]}}